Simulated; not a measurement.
{"formula": "Al2W3O12", "space_group": "Pbcn", "property": "relaxed structure and ground state", "method": {"name": "vdW-DF2", "program": "VASP 6.6.1", "in_general": "The crystal is relaxed with density functional theory in VASP, a plane-wave PAW code, using vdW-DF2, a nonlocal van der Waals functional, with spin. DFT starts from a learned potential's guess (PET-MAD or PET-OMat) where that lies near the starting structure, and from the starting structure too where the guess goes far. A few collinear magnetic orders are tried wherever a moment survives, and the relaxation keeps the starting symmetry unless such an order lowers it. All this is at 0 K, for perfectly ordered crystals, without zero-point energy, spin–orbit coupling or a Hubbard U. VASP gives the energies, forces and stresses, and our own optimiser moves the atoms and the cell, with the stress corrected for the finite cutoff."}, "structure": {"cell": {"a": 12.852, "b": 9.256, "c": 9.334}, "sites": [["Al", "8d", 0.1198, 0.2503, 0.0342], ["W", "4c", 0, 0.5257, 0.25], ["W", "8d", 0.1448, 0.1036, 0.3823], ["O", "8d", 0.0208, 0.1815, 0.4291], ["O", "8d", 0.0662, 0.3636, 0.8801], ["O", "8d", 0.0948, 0.4112, 0.1626], ["O", "8d", 0.1404, 0.0897, 0.9087], ["O", "8d", 0.1689, 0.1386, 0.1944], ["O", "8d", 0.2442, 0.183, 0.4942]], "relaxed_in": "vdW-DF2", "starting_structure": "a calculated one from the Materials Project", "before_relaxation": {"space_group": "Pbcn", "cell": {"a": 12.608, "b": 9.087, "c": 9.165}, "sites": [["Al", "8d", 0.1197, 0.2502, 0.035], ["W", "4c", 0, 0.524, 0.25], ["W", "8d", 0.1449, 0.1025, 0.3806], ["O", "8d", 0.02, 0.1808, 0.4262], ["O", "8d", 0.0644, 0.365, 0.8827], ["O", "8d", 0.0966, 0.4091, 0.1653], ["O", "8d", 0.14, 0.0914, 0.9075], ["O", "8d", 0.1708, 0.1366, 0.1924], ["O", "8d", 0.2445, 0.1818, 0.4933]]}}, "values": {"volume_Å3_per_atom": 16.33, "density_g_per_cm3": 4.77, "formation_energy_eV_per_atom": -2.781, "band_gap_eV": 4.27, "least_direct_gap_eV": 4.33, "magnetic_order": "none"}, "notes_on_the_results": {"notes": ["Relaxed Al₂W₃O₁₂: space group Pbcn, 68 atoms in the primitive cell, 16.33 Å³ per atom, 4.77 g/cm³", "Neighbours: Al has 6 O at 1.89 to 1.95 Å [AlO₆ octahedron]. W1 and W2 have 4 O at 1.80 to 1.81 Å [WO₄ tetrahedron]. O1, O2, O3, O4, O5 and O6 have 1 W at 1.80 to 1.81 Å and 1 Al at 1.89 to 1.95 Å (W–O–Al 142 to 174°). The shortest Al–W distance is 3.54 Å.", "Formation energy: −2.781 eV per atom, from fcc Al (space group Fm-3m), bcc W (space group Im-3m) and O₂ molecules.", "Magnetism: no moments survive from a start with parallel spins.", "Band gap (vdW-DF2): 4.27 eV, indirect, from Γ to a point near k = (0, 0.42, 0). At their nearest, the two edges' k-points lie 0.28 Å⁻¹ apart. The least direct gap is 4.33 eV, at a point near k = (0, 0.17, 0). Here k is in the reciprocal axes of the conventional cell."]}, "run_times": {"this_calculation": ["The learned potential PET-MAD, first guess at the structure, which DFT may not use (68 atoms): 32 s on 4 vCPUs (AMD EPYC).", "VASP, vdW-DF2 single point, 2 runs (68 atoms): 10 min (4 k-points, spin-polarised, light settings) and 22 min (24 k-points) on 32 vCPUs.", "The learned potential PET-OMat, finite-difference Hessian to precondition DFT's relaxation (68 atoms): 33 s on 4 vCPUs (AMD EPYC).", "VASP, vdW-DF2 relaxation (68 atoms, 4 k-points, 4 steps): 63 min on 32 vCPUs (AMD EPYC).", "VASP, vdW-DF2 single point with band energies (68 atoms, 8 k-points, bands at 70 k-points): 89 min on 32 vCPUs (AMD EPYC).", "Together these used 98 vCPU-hours."]}}